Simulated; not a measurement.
{"formula": "DyPt4In4", "space_group": "P6_3/mmc", "property": "electron–phonon coupling and superconductivity", "method": {"name": "Harmonic phonons and their coupling to the electrons by linear response in r²SCAN, without spin–orbit coupling, and then the isotropic Eliashberg equations, with an assumed μ* of 0.13, the conventional value (arXiv:cond-mat/9604124), which we take at the phonons' root mean square energy", "program": "our DFT code", "known_error": "In our tests on 39 superconductors it gave 0.3 to 5.5 times the measured transition temperature, and typically 1.3 times, on 20 its λ was typically 1.5 times the value inferred from experiment, and a few metals that hardly superconduct, or don't, got transitions of up to 12 K, but no crystal in those tests has 4f moments."}, "notes": ["The mesh of phonons stands for a supercell 14 Å wide. The electrons' smearing of 0.4 eV, with which the phonons were calculated, can hide a weak charge-density wave. For the sums over the Fermi surface, the phonons and their coupling were interpolated onto a much denser mesh.", "The 4f moments of Dy, which would break the pairs and could remove any transition, are left out. Spin–orbit coupling is left out, which may matter with Pt.", "A transition temperature of zero means that none was found down to 0.1 K.", "The remaining notes are on the crystal's structure and ground state.", "Dy is calculated as trivalent, with its 4f electrons held in the core, so their moment and levels are left out. Its PAW file is pslibrary's, regenerated with an added f projector that was set by agreement with VASP.", "The ground state's values with spin–orbit coupling are our DFT code's without it, plus the changes that VASP finds in r²SCAN, since our DFT code can't add it with our PAW files that hold 4f electrons in the core."], "caution": "Some of these results are doubtful; see the notes after them.", "values": {"electron_phonon_coupling_lambda": 0.32, "lambda_by_the_element_that_moves": {"Dy": 0.03, "Pt": 0.17, "In": 0.12}, "three_lowest_branches_share_of_lambda_percent": 10, "most_strongly_coupled_share_of_the_zone_that_gives_half_of_lambda_percent": 45, "superconducting_temperature_without_4f_moments_K": 0.0, "superconducting_temperature_at_other_mu_star_without_4f_moments_K": {"0.10": 0.1, "0.16": 0}, "superconducting_temperature_anisotropic_without_4f_moments_K": 0.0, "sommerfeld_coefficient_with_phonon_enhancement_mJ_per_K2_per_mol_of_formula_units": 10, "states_of_both_spins_at_fermi_level_per_eV_per_atom": 0.37, "plasma_energy_eV": 5.1, "root_mean_square_fermi_speed_1e6_m_per_s": 0.74, "coupling_weighted_logarithmic_mean_phonon_energy_meV": 11, "coupling_weighted_root_mean_square_phonon_energy_meV": 12, "lambda_times_mean_square_phonon_energy_meV2": 50, "phonon_energy_below_which_half_of_lambda_lies_meV": 10, "highest_phonon_energy_meV": 23}, "structure": {"cell": {"a": 4.564, "c": 20.041}, "sites": [["Dy", "2c", "1/3", "2/3", 0.25], ["Pt", "4f", "1/3", "2/3", 0.0948], ["Pt", "4f", "1/3", "2/3", 0.6803], ["In", "4e", 0, 0, 0.1416], ["In", "4f", "1/3", "2/3", 0.5417]], "relaxed_in": "r²SCAN", "starting_structure": "a calculated one from the Materials Project"}, "ground_state": {"method": "r²SCAN", "program": "our DFT code", "energy_above_hull_meV_per_atom": 0, "magnetic_order_without_4f_moments": "none"}, "notes_on_the_results": {"notes": ["With an eighth of the points on the mesh for the Fermi surface, λ comes out within 1%. The full mesh's density of states is within 3% of the converged one. The phonons' own mesh wasn't refined. The phonons were calculated directly at none of the wavevectors that would double the primitive cell, so an instability there could be missed."]}, "run_times": {"this_property": ["Our DFT code, r²SCAN single point (18 atoms, 50 k-points): 16 s on 4 vCPUs (Intel Xeon).", "Our DFT code, r²SCAN single point (18 atoms, 363 k-points): 10 s on 16 vCPUs (AMD EPYC).", "Our DFT code, r²SCAN relaxation, 2 runs (18 atoms, 3 steps): 13 s (128 k-points) and 15 s (363 k-points) on 16 vCPUs (AMD EPYC).", "Our DFT code, r²SCAN DFPT electron–phonon coupling with its ground state, Boltzmann resistivity and Eliashberg equations (18 atoms, 72 k-points, 9-point q-mesh, 1,944-point fine k- and q-mesh): 32 min on 60 vCPUs (Intel Xeon).", "Together these used 32 vCPU-hours."]}}